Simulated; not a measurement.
{"material": "ScSb on 4H-SiC(0001)", "family": "contacts to silicon carbide", "design": {"semiconductor": "4H-SiC", "face": "(0001)", "contact": "ScSb"}, "name": "ScSb on 4H-SiC(0001)", "semiconductor": "4H-SiC", "semiconductor_face": "(0001)", "contact": "ScSb", "contact_structure": "relaxed from COD 1527139", "contact_space_group": "Fm-3m", "spin": "none, so any magnetic order is left out", "terminating_element": null, "segregated_element": null, "method": "Periodic cells of alternating semiconductor and contact, each with two interfaces and its own orientation of the contact, which takes the strain. The learned potential PET-MAD chose each cell's endings and arrangement. Our DFT code then relaxed all but the semiconductor's middle in r²SCAN (PAW, 480 eV). A barrier joins r²SCAN's Fermi level to the bulk's HSE06 band edges through the electrostatic potential in that middle, with spin–orbit coupling in the valence edge. It is the named face's, and the interface energy is the mean of that face's and the opposite one's. The interface energy is against the bulk semiconductor and the strained contact, whose strain energy is the learned potential's, at the chemical potentials given, which are in the middle of any range that is left free, and against the pure element for any added atoms. That with no reservoir has each cell at the potentials that favour it least, of those that the two crystals allow. A relaxation has settled once its forces are under 0.12 eV/Å and the next step promises under 0.03 eV, or once they are under 0.35 eV/Å and two steps have gained under 0.03 eV.", "check_against_measurements": {"summary": "This method failed its comparison with measurements on such contacts. Against 8 published barriers of cleanly laid or reacted contacts on bare 6H-SiC, it was 0.39 eV off (root mean square), and 0.18 eV too high on average. Seven more, on oxygen-covered 3C-SiC, were 0.71 eV too low. Over all 15, the difference between two contacts was 0.51 eV off, which is worse than the 0.41 eV of predicting none, and had the right sign in only 12 of 23 pairs that differ by 0.2 eV or more. Most compounds, and interface energies, are unchecked. The calculated gaps are 0.11 to 0.14 eV under the measured ones in Hara's thesis (Kyoto University). So these values are this method's, and aren't known to be a real contact's.", "properties": {}}, "notes": ["with one cell, the barrier is that of the arrangement found, and another search could give a different one", "on this polar face the barrier is rough, as the potential's slope in the semiconductor's middle is followed in a straight line to the face", "every interface is clean and at 0 K; the search lets the outer 3 to 4 Å of each crystal mix, which for a reactive metal can take up most or all of the contact, as that may be only 11 Å thick", "the search is short and can miss the lowest arrangement, and the barriers have no image lowering or band bending", "the k-mesh is shifted to leave out the zone's centre, so states at a band's very edge aren't sampled; a negative barrier means that the Fermi level lies in the band, and its size is rough", "VASP supplied the band edges' small steps from the k-mesh to the true extrema, and the spin–orbit shift", "the search could add or remove outer atoms, so the element that meets the contact needn't be the one that usually ends this face"], "electron_barrier_eV": 1.24, "hole_barrier_eV": 1.9, "hse06_band_gap_eV": 3.14, "interface_energy_J_per_m2": 1.61, "interface_energy_with_no_reservoir_J_per_m2": 2.4, "values_are": "means over the cells", "cells_without_a_result": 0, "barrier_standard_error_eV": 0.27, "barrier_standard_error_is": "from the 0.27 eV by which such a contact's cells usually scatter", "chemical_potentials_against_the_elements_eV": {"Si": -0.36, "C": -0.36, "Sc": -1.14, "Sb": -1.14}, "cells": [{"contact_face": "(111)", "contact_strains_percent": [-2.2, -2.2], "area_angstrom2": 57.4, "formula": "C63Sb16Sc21Si63", "electron_barrier_eV": 1.24, "hole_barrier_eV": 1.9, "interface_energy_J_per_m2": 1.61, "rough_electron_barrier_at_the_opposite_face_eV": 1.97, "k_mesh": [4, 4, 1], "largest_force_eV_per_angstrom": 0.056, "relaxation_settled": true, "thickest_mixed_layer_angstrom": 0.0, "contact_atoms": 37, "contact_atoms_over_3.6_angstrom_from_the_semiconductors": 28, "structure_from_the_learned_potential": {"lattice_angstrom": [[-1.538, 7.991, 0.0], [-6.152, -5.327, 0.0], [1.542, 3.547, 38.8]], "species": ["Sb", "Sb", "Sb", "Sb", "Sc", "Sc", "Sc", "Sc", "C", "C", "C", "C", "C", "C", "C", "Si", "Si", "Si", "Si", "Si", "Si", "Si", "C", "C", "C", "C", "C", "C", "C", "Si", "Si", "Si", "Si", "Si", "Si", "Si", "C", "C", "C", "C", "C", "C", "C", "Si", "Si", "Si", "Si", "Si", "Si", "Si", "C", "C", "C", "C", "C", "C", "C", "Si", "Si", "Si", "Si", "Si", "Si", "Si", "C", "C", "C", "C", "C", "C", "C", "Si", "Si", "Si", "Si", "Si", "Si", "Si", "C", "C", "C", "C", "C", "C", "C", "Si", "Si", "Si", "Si", "Si", "Si", "Si", "C", "C", "C", "C", "C", "C", "C", "Si", "Si", "Si", "Si", "Si", "Si", "Si", "C", "C", "C", "C", "C", "C", "C", "Si", "Si", "Si", "Si", "Si", "Si", "Si", "C", "C", "C", "C", "C", "C", "C", "Si", "Si", "Si", "Si", "Si", "Si", "Si", "Sc", "Sc", "Sc", "Sc", "Sc", "Sb", "Sb", "Sb", "Sb", "Sc", "Sc", "Sc", "Sc", "Sb", "Sb", "Sb", "Sb", "Sc", "Sc", "Sc", "Sc", "Sb", "Sb", "Sb", "Sb", "Sc", "Sc", "Sc", "Sc"], "cartesian_positions_angstrom": [[-4.442, -1.611, -13.979], [-2.252, 4.651, -13.985], [-5.614, 2.291, -13.984], [-1.541, 0.893, -13.718], [-4.613, 4.44, -12.279], [-1.69, 6.606, -12.05], [-4.207, 0.826, -12.046], [-6.415, -2.093, -12.043], [-6.154, -0.003, -10.588], [-3.129, 5.365, -10.445], [-4.626, -2.728, -10.445], [-4.557, 2.685, -10.445], [-3.112, 0.04, -10.341], [-1.488, 2.671, -10.34], [-1.56, 7.94, -10.342], [-6.118, 1.796, -9.821], [-4.615, -0.933, -9.82], [-1.579, 4.46, -9.819], [-6.139, -3.63, -9.754], [-3.02, 1.825, -9.754], [-1.614, -0.866, -9.755], [-4.617, 4.437, -9.714], [-4.634, -0.9, -7.898], [-6.135, 1.761, -7.899], [-1.538, 4.459, -7.898], [-6.146, -3.563, -7.851], [-3.072, 1.785, -7.851], [-1.55, -0.891, -7.851], [-4.616, 4.437, -7.843], [-6.162, -1.78, -7.259], [-4.608, 0.878, -7.26], [-1.535, 6.222, -7.259], [-6.153, 3.534, -7.239], [-3.089, -1.77, -7.239], [-3.064, 3.557, -7.239], [-1.539, 0.886, -7.233], [-1.538, 0.887, -5.341], [-3.071, 3.556, -5.345], [-6.154, -1.776, -5.355], [-1.536, 6.217, -5.356], [-3.083, -1.775, -5.345], [-4.612, 0.885, -5.356], [-6.149, 3.544, -5.345], [-6.151, -3.553, -4.728], [-1.535, 4.443, -4.728], [-4.618, -0.888, -4.728], [-6.15, 1.77, -4.727], [-1.538, -0.889, -4.728], [-3.075, 1.775, -4.728], [-4.614, 4.439, -4.726], [-6.152, -3.552, -2.836], [-1.538, 4.44, -2.836], [-4.614, -0.888, -2.836], [-6.152, 1.776, -2.836], [-1.538, -0.888, -2.836], [-3.076, 1.776, -2.836], [-4.614, 4.44, -2.836], [-4.614, -2.664, -2.205], [-6.152, 0.0, -2.205], [-3.076, 0.0, -2.205], [-4.614, 2.664, -2.205], [0.0, 0.0, -2.205], [-1.538, 2.664, -2.205], [-3.076, 5.327, -2.205], [-4.614, -2.664, -0.312], [-6.152, 0.0, -0.312], [-3.076, 0.0, -0.312], [-4.614, 2.664, -0.312], [0.0, 0.0, -0.312], [-1.538, 2.664, -0.312], [-3.076, 5.327, -0.312], [-6.152, -3.552, 0.312], [-1.538, 4.44, 0.312], [-4.614, -0.888, 0.312], [-6.152, 1.776, 0.312], [-1.538, -0.888, 0.312], [-3.076, 1.776, 0.312], [-4.614, 4.44, 0.312], [-6.152, -3.552, 2.199], [-1.538, 4.44, 2.199], [-4.614, -0.888, 2.199], [-6.152, 1.776, 2.199], [-1.538, -0.888, 2.199], [-3.076, 1.776, 2.199], [-4.614, 4.44, 2.199], [-1.538, 0.888, 2.83], [-3.076, 3.552, 2.83], [-6.152, -1.776, 2.83], [-1.538, 6.215, 2.83], [-3.076, -1.776, 2.83], [-4.614, 0.888, 2.83], [-6.152, 3.552, 2.83], [-1.539, 0.893, 4.729], [-3.078, 3.55, 4.729], [-6.15, -1.772, 4.726], [-1.538, 6.217, 4.726], [-3.075, -1.777, 4.726], [-4.61, 0.889, 4.729], [-6.154, 3.554, 4.726], [-6.152, -3.545, 5.351], [-1.538, 4.439, 5.345], [-4.609, -0.888, 5.351], [-6.149, 1.778, 5.345], [-1.54, -0.884, 5.345], [-3.076, 1.777, 5.36], [-4.617, 4.438, 5.351], [-1.539, -0.886, 7.232], [-6.149, 1.779, 7.232], [-1.536, 4.438, 7.232], [-4.604, -0.888, 7.247], [-4.617, 4.433, 7.247], [-6.154, -3.542, 7.247], [-3.074, 1.777, 7.264], [-6.15, 0.002, 7.852], [-3.074, 5.328, 7.852], [-7.689, 2.665, 7.852], [-4.612, -2.663, 7.88], [-3.066, -0.002, 7.884], [-4.62, 2.659, 7.884], [-1.538, 2.674, 7.885], [-6.15, 0.001, 9.732], [-3.08, 5.327, 9.732], [-0.002, 0.006, 9.732], [-4.616, -2.661, 9.784], [-3.054, -0.002, 9.806], [-4.63, 2.647, 9.807], [-1.547, 2.688, 9.808], [-4.621, -0.869, 10.406], [-4.598, 4.437, 10.408], [-1.49, -0.91, 10.414], [-6.164, -3.564, 10.408], [-3.076, 1.777, 10.416], [-1.543, 4.495, 10.417], [-6.197, 1.747, 10.417], [-4.608, -2.66, 12.451], [-4.725, 2.65, 12.55], [-3.007, -0.09, 12.548], [-1.484, 2.77, 12.554], [-1.529, 6.22, 12.757], [-5.948, -0.799, 14.287], [-7.082, 3.242, 14.286], [-3.868, 5.558, 14.279], [-3.069, 1.779, 14.725], [-2.233, 4.062, 16.197], [-5.466, 1.38, 16.197], [-1.515, -0.098, 16.188], [-4.602, -2.667, 16.172], [-1.528, 6.221, 17.948], [-4.6, 3.568, 17.91], [-0.765, 2.208, 17.88], [-3.853, -0.443, 17.882], [-3.065, 1.748, 19.653], [-6.132, -0.915, 19.649], [-3.844, 5.797, 19.671], [-6.932, 3.145, 19.671], [-2.294, 3.957, 21.361], [-5.42, 1.341, 21.36], [-1.534, 0.004, 21.443], [-4.58, -2.634, 21.391], [-3.943, -0.335, 23.169], [-0.629, 2.254, 23.172], [-4.603, 3.544, 23.103], [-1.574, 6.076, 23.162]]}, "structure_relaxed_in_r2scan": {"lattice_angstrom": [[-1.538, 7.991, 0.0], [-6.152, -5.327, 0.0], [1.521, 3.515, 38.819]], "species": ["Sb", "Sb", "Sb", "Sb", "Sc", "Sc", "Sc", "Sc", "C", "C", "C", "C", "C", "C", "C", "Si", "Si", "Si", "Si", "Si", "Si", "Si", "C", "C", "C", "C", "C", "C", "C", "Si", "Si", "Si", "Si", "Si", "Si", "Si", "C", "C", "C", "C", "C", "C", "C", "Si", "Si", "Si", "Si", "Si", "Si", "Si", "C", "C", "C", "C", "C", "C", "C", "Si", "Si", "Si", "Si", "Si", "Si", "Si", "C", "C", "C", "C", "C", "C", "C", "Si", "Si", "Si", "Si", "Si", "Si", "Si", "C", "C", "C", "C", "C", "C", "C", "Si", "Si", "Si", "Si", "Si", "Si", "Si", "C", "C", "C", "C", "C", "C", "C", "Si", "Si", "Si", "Si", "Si", "Si", "Si", "C", "C", "C", "C", "C", "C", "C", "Si", "Si", "Si", "Si", "Si", "Si", "Si", "C", "C", "C", "C", "C", "C", "C", "Si", "Si", "Si", "Si", "Si", "Si", "Si", "Sc", "Sc", "Sc", "Sc", "Sc", "Sb", "Sb", "Sb", "Sb", "Sc", "Sc", "Sc", "Sc", "Sb", "Sb", "Sb", "Sb", "Sc", "Sc", "Sc", "Sc", "Sb", "Sb", "Sb", "Sb", "Sc", "Sc", "Sc", "Sc"], "cartesian_positions_angstrom": [[-4.443, -1.612, -14.004], [-2.263, 4.683, -14.014], [-5.579, 2.298, -14.016], [-1.509, 0.895, -13.734], [-4.617, 4.437, -12.258], [-1.667, 6.56, -11.997], [-4.24, 0.817, -12.005], [-6.413, -2.109, -12.038], [-6.152, 0.002, -10.584], [-3.117, 5.357, -10.451], [-4.62, -2.718, -10.449], [-4.566, 2.686, -10.45], [-3.106, 0.034, -10.348], [-1.492, 2.67, -10.345], [-1.555, 7.95, -10.345], [-6.122, 1.806, -9.806], [-4.608, -0.93, -9.809], [-1.573, 4.448, -9.809], [-6.137, -3.621, -9.75], [-3.022, 1.822, -9.753], [-1.606, -0.864, -9.752], [-4.614, 4.44, -9.71], [-4.633, -0.894, -7.896], [-6.137, 1.763, -7.894], [-1.534, 4.459, -7.896], [-6.145, -3.563, -7.854], [-3.07, 1.787, -7.856], [-1.552, -0.888, -7.855], [-4.614, 4.44, -7.848], [-6.159, -1.778, -7.257], [-4.608, 0.884, -7.257], [-1.538, 6.222, -7.257], [-6.152, 3.539, -7.24], [-3.088, -1.769, -7.241], [-3.064, 3.558, -7.241], [-1.538, 0.888, -7.236], [-1.538, 0.888, -5.34], [-3.072, 3.557, -5.345], [-6.154, -1.775, -5.352], [-1.537, 6.217, -5.352], [-3.083, -1.775, -5.345], [-4.613, 0.886, -5.352], [-6.149, 3.545, -5.345], [-6.152, -3.552, -4.729], [-1.535, 4.442, -4.728], [-4.618, -0.887, -4.728], [-6.151, 1.772, -4.728], [-1.538, -0.888, -4.729], [-3.076, 1.776, -4.729], [-4.614, 4.44, -4.728], [-6.152, -3.552, -2.836], [-1.538, 4.44, -2.836], [-4.614, -0.888, -2.836], [-6.152, 1.776, -2.836], [-1.538, -0.888, -2.836], [-3.076, 1.776, -2.836], [-4.614, 4.44, -2.836], [-4.614, -2.664, -2.205], [-6.152, 0.0, -2.205], [-3.076, 0.0, -2.205], [-4.614, 2.664, -2.205], [0.0, 0.0, -2.205], [-1.538, 2.664, -2.205], [-3.076, 5.327, -2.205], [-4.614, -2.664, -0.312], [-6.152, 0.0, -0.312], [-3.076, 0.0, -0.312], [-4.614, 2.664, -0.312], [0.0, 0.0, -0.312], [-1.538, 2.664, -0.312], [-3.076, 5.327, -0.312], [-6.152, -3.552, 0.312], [-1.538, 4.44, 0.312], [-4.614, -0.888, 0.312], [-6.152, 1.776, 0.312], [-1.538, -0.888, 0.312], [-3.076, 1.776, 0.312], [-4.614, 4.44, 0.312], [-6.152, -3.552, 2.199], [-1.538, 4.44, 2.199], [-4.614, -0.888, 2.199], [-6.152, 1.776, 2.199], [-1.538, -0.888, 2.199], [-3.076, 1.776, 2.199], [-4.614, 4.44, 2.199], [-1.538, 0.888, 2.83], [-3.076, 3.552, 2.83], [-6.152, -1.776, 2.83], [-1.538, 6.215, 2.83], [-3.076, -1.776, 2.83], [-4.614, 0.888, 2.83], [-6.152, 3.552, 2.83], [-1.539, 0.89, 4.728], [-3.078, 3.55, 4.728], [-6.15, -1.774, 4.726], [-1.538, 6.215, 4.727], [-3.075, -1.779, 4.725], [-4.611, 0.887, 4.728], [-6.155, 3.552, 4.726], [-6.153, -3.547, 5.349], [-1.538, 4.437, 5.345], [-4.609, -0.889, 5.348], [-6.15, 1.776, 5.344], [-1.54, -0.887, 5.344], [-3.076, 1.776, 5.355], [-4.618, 4.436, 5.349], [-1.54, -0.886, 7.231], [-6.15, 1.776, 7.232], [-1.539, 4.437, 7.232], [-4.606, -0.89, 7.243], [-4.62, 4.433, 7.243], [-6.155, -3.543, 7.243], [-3.076, 1.776, 7.258], [-6.152, -0.002, 7.855], [-3.077, 5.329, 7.853], [-7.689, 2.665, 7.854], [-4.614, -2.664, 7.877], [-3.068, -0.003, 7.88], [-4.62, 2.657, 7.88], [-1.539, 2.671, 7.882], [-6.152, -0.006, 9.733], [-3.08, 5.33, 9.729], [0.003, 0.004, 9.729], [-4.611, -2.664, 9.786], [-3.062, -0.004, 9.797], [-4.622, 2.649, 9.8], [-1.543, 2.677, 9.802], [-4.628, -0.868, 10.405], [-4.586, 4.439, 10.398], [-1.496, -0.9, 10.43], [-6.158, -3.575, 10.403], [-3.076, 1.772, 10.41], [-1.55, 4.485, 10.428], [-6.189, 1.745, 10.431], [-4.597, -2.669, 12.446], [-4.724, 2.696, 12.57], [-3.073, -0.114, 12.589], [-1.437, 2.736, 12.57], [-1.533, 6.212, 12.786], [-5.985, -0.816, 14.32], [-7.058, 3.223, 14.322], [-3.858, 5.62, 14.338], [-3.065, 1.792, 14.713], [-2.238, 4.066, 16.203], [-5.448, 1.368, 16.207], [-1.517, -0.078, 16.214], [-4.61, -2.659, 16.169], [-1.525, 6.227, 17.961], [-4.594, 3.563, 17.914], [-0.769, 2.207, 17.9], [-3.859, -0.441, 17.894], [-3.074, 1.748, 19.658], [-6.145, -0.916, 19.658], [-3.836, 5.786, 19.672], [-6.919, 3.153, 19.664], [-2.304, 3.942, 21.371], [-5.428, 1.331, 21.366], [-1.528, -0.011, 21.438], [-4.579, -2.636, 21.39], [-3.934, -0.344, 23.17], [-0.633, 2.236, 23.184], [-4.624, 3.524, 23.126], [-1.575, 6.056, 23.173]]}}], "notes_on_the_results": {"notes": ["the search could add or remove atoms at the chemical potentials given, as if from a reservoir, and the interface energy includes what that gained; had the two crystals been their only source, with pure elements left over, the same cells would give 2.40 J/m², or less if those elements reacted in turn"]}, "run_times": ["structure search with the learned potential PET-MAD (163 atoms): 711 s on 16 vCPUs (AMD EPYC).", "r²SCAN relaxation in our DFT code (163 atoms): 146 s on 16 vCPUs (Intel Xeon).", "r²SCAN single point in our DFT code (163 atoms): 360 s on 16 vCPUs (AMD EPYC)."]}